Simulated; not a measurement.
{"formula": "C14H15BrN2O2", "space_group": "C2", "property": "effective masses", "method": {"name": "r²SCAN+rVV10 without spin–orbit coupling or phonons, as the bare bands' conductivity masses, averaged over each edge's carriers at 300 K", "program": "The DFT code and BoltzTraP2 26.3.1"}, "notes": ["A carrier's mass is the harmonic mean over directions.", "The distance to the next band is the least at one k-point, among the states within 0.1 eV of the edge.", "A density-of-states mass gives the effective density of states at 300 K, and can lie under the conductivity mass where a band isn't parabolic.", "Values are capped at 50 mₑ. A heavier mass is only rough, and the interpolation's noise can make it far too light.", "Coordinates of k are in the reciprocal axes of the conventional cell.", "The remaining notes are on the crystal's structure and ground state.", "In a crystal of molecules, the gap in r²SCAN+rVV10 was typically 35 to 45% narrower than by G₀W₀ in our tests."], "values": {"electron_mass_mₑ": 17, "electron_masses_by_direction_mₑ": {"along c": 8.1, "along b": 19, "normal to the bc plane": "over 50"}, "electron_density_of_states_mass_mₑ": 13, "effective_density_of_conduction_states_at_300_K_per_cm3": 1.2e+21, "conduction_bottom_at": "zone-boundary point k = (0.5, 0.5, 0)", "distance_to_the_next_conduction_band_eV": 0.01, "hole_mass_mₑ": 8.4, "hole_masses_by_direction_mₑ": {"along b": 4.1, "at 2° from a": 10, "at 2° from the normal to the ab plane": "over 50"}, "hole_density_of_states_mass_mₑ": 5.5, "effective_density_of_valence_states_at_300_K_per_cm3": 3.2e+20, "valence_top_at": "Γ", "distance_to_the_next_valence_band_eV": 0.08}, "structure": {"cell": {"a": 14.176, "b": 6.831, "c": 14.098, "beta": 106.59}, "sites": [["C", "4c", 0.0055, 0, 0.1288], ["C", "4c", 0.0188, 0.9974, 0.24], ["C", "4c", 0.0232, 0.2059, 0.2821], ["C", "4c", 0.0652, 0.8838, 0.7378], ["C", "4c", 0.0807, 0.4527, 0.1839], ["C", "4c", 0.1256, 0.1829, 0.4551], ["C", "4c", 0.1573, 0.5904, 0.1713], ["C", "4c", 0.1578, 0.6329, 0.0743], ["C", "4c", 0.1965, 0.2889, 0.324], ["C", "4c", 0.2092, 0.2074, 0.4137], ["C", "4c", 0.217, 0.697, 0.2502], ["C", "4c", 0.2183, 0.7799, 0.0571], ["C", "4c", 0.224, 0.3897, 0.8643], ["C", "4c", 0.225, 0.3482, 0.768], ["H", "4c", -0.0023, 0.8508, 0.1], ["H", "4c", 0.0245, 0.1932, 0.5874], ["H", "4c", 0.0451, 0.2814, 0.7544], ["H", "4c", 0.0608, 0.8833, 0.6591], ["H", "4c", 0.068, 0.0666, 0.1102], ["H", "4c", 0.0607, 0.0818, 0.9095], ["H", "4c", 0.064, 0.7321, 0.7621], ["H", "4c", 0.0884, 0.9255, 0.2778], ["H", "4c", 0.1085, 0.5534, 0.0135], ["H", "4c", 0.1359, 0.948, 0.7788], ["H", "4c", 0.1774, 0.5053, 0.8781], ["H", "4c", 0.1805, 0.4323, 0.7059], ["H", "4c", 0.2176, 0.6674, 0.3258], ["H", "4c", 0.2192, 0.813, 0.9821], ["H", "4c", 0.2576, 0.3354, 0.2979], ["O", "4c", 0.0028, 0.4576, 0.8726], ["O", "4c", 0.1351, 0.1563, 0.5441], ["N", "4c", 0.0368, 0.2094, 0.388], ["N", "4c", 0.1032, 0.3218, 0.2625], ["Br", "4c", 0.1625, 0.6646, 0.5036]], "relaxed_in": "r²SCAN+rVV10", "starting_structure": "a measured one from the Crystallography Open Database"}, "ground_state": {"method": "r²SCAN+rVV10", "program": "dft", "energy_above_hull_meV_per_atom": 216, "magnetic_order": "none"}, "notes_on_the_results": {"notes": ["Electrons, whose edge lies at the zone-boundary point k = (0.5, 0.5, 0): 8.12 mₑ along c, 19.3 along b and 250 normal to the bc plane, with a harmonic mean of 16.8. Their density-of-states mass, with all bands and valleys, is 13.2 mₑ. At the edge's own wavevector, the next band lies 0.10 eV higher. Among the states within 0.1 eV of the edge, that vertical distance falls to about 0.01 eV.", "Holes, whose edge lies at Γ: 4.06 mₑ along b, 10.3 at 2° from a and 77 at 2° from the normal to the ab plane, with a harmonic mean of 8.42. Their density-of-states mass, with all bands and valleys, is 5.48 mₑ. At the edge's own wavevector, the next band lies 0.21 eV lower. Among the states within 0.1 eV of the edge, that vertical distance falls to about 0.08 eV.", "The remaining notes are on the crystal's structure and ground state.", "Its volume ends 8% smaller than in the measured structure from which it began. The calculation leaves out thermal and zero-point expansion."], "on_the_method": {"known_error": "We have no test on crystals of molecules or on bands as narrow as its electrons' and holes', whose masses depend strongly on the functional, and whose real carriers often hop as small polarons."}}, "run_times": {"this_property": ["r²SCAN+rVV10 single point with band energies, 6 runs (68 atoms, 25 k-points): from 16 s (bands at 1 k-point) to 3.6 min (bands at 191 k-points) on 16 vCPUs (Intel Xeon), summing to 11 min.", "BoltzTraP2, band interpolation and Boltzmann transport (68 atoms, 4 bands, 224 irreducible k-points): 2 s on 4 vCPUs (Intel Xeon).", "Together these used 3.0 vCPU-hours."]}}